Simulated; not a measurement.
{"formula": "BaFe2Se3", "space_group": "Pnma", "property": "sound speeds, the Debye temperature, and rough estimates of the thermal conductivity", "method": {"name": "Christoffel's equation for sound, starting from the crystal as relaxed in optB88-vdW", "program": "VASP 6.6.1", "in_general": "The elastic constants, from strained cells in the ground state's own method, give the speeds and the Debye temperature. Cahill's model gives the conductivity of a glass, and Slack's formula a rough one for the crystal, with no scattering calculated and the anharmonicity guessed from Poisson's ratio. In our test on 51 measured crystals, with r²SCAN's elastic constants, Slack's was typically off by a factor of 2.6, either way. The ground state's own program gives the stresses. Our own scripts fit the elastic constants to them, and apply the published formulas.", "caveats": ["The ground state's runs didn't search the filling of the open d or f shell, so a state of lower energy, perhaps with a gap, may have been missed."]}, "structure": {"cell": {"a": 11.745, "b": 5.383, "c": 9.12}, "sites": [["Ba", "4c", 0.1838, 0.25, 0.0265], ["Fe", "8d", 0.008, 0.0015, 0.3497], ["Se", "4c", 0.1176, 0.25, 0.5118], ["Se", "4c", 0.3517, 0.25, 0.7358], ["Se", "4c", 0.3988, 0.25, 0.3152]], "relaxed_in": "optB88-vdW", "starting_structure": "a measured one from the Crystallography Open Database"}, "values": {"longitudinal_sound_speed_of_a_polycrystal_in_km/s": null, "shear_sound_speed_of_a_polycrystal_in_km/s": null, "Debye_mean_of_the_sound_speeds_in_km/s": null, "highest_sound_speed_in_any_direction_in_km/s": null, "lowest_sound_speed_in_any_direction_in_km/s": null, "acoustic_impedance_of_a_polycrystal_in_MRayl": null, "Debye_temperature_from_the_elastic_constants_in_K": null, "least_lattice_thermal_conductivity_at_300_K_by_Cahill's_model_in_W/(m_K)": null, "lattice_thermal_conductivity_at_300_K_by_Slack's_formula_in_W/(m_K)": null}, "notes_on_the_results": {"notes": ["Sound, from the elastic constants by VASP's optB88-vdW: not settled, since a strained cell's calculation failed."]}, "run_times": {"this_calculation": ["The learned potential PET-OMat, finite-difference Hessian to precondition DFT's relaxation, 7 runs (48 atoms): 16 to 22 s each on 4 vCPUs (AMD EPYC), summing to 2.3 min.", "VASP, optB88-vdW relaxation in a fixed cell for the elastic constants, 5 runs (48 atoms, 81 k-points, spin-polarised): from 7.4 h to 12 h (both of those: 6 steps) on 32 vCPUs (AMD EPYC), summing to 49 h.", "VASP, optB88-vdW relaxation in a fixed cell for the elastic constants, unfinished (48 atoms, 81 k-points, spin-polarised): 17 h on 32 vCPUs (AMD EPYC).", "Together these used 2099 vCPU-hours."]}}